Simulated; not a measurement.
{"material": "amorphous Al₀.₈B₀.₂O₁.₅ on AlGaAs₂", "family": "amorphous insulators on silicon, germanium and other cubic channels", "design": {"channel": "AlGaAs2", "host": "Al", "guest": "B", "share": 0.2, "nitrogen": 0}, "what": "one periodic stack of amorphous Al₀.₈B₀.₂O₁.₅ and AlGaAs₂(001), with two interfaces", "formula": "Al75Ga24As40B13O108", "method": "A stack is periodic, with two abrupt interfaces on AlGaAs₂(001), and has no native oxide, interlayer, hydrogen or fixed charge. Both of the channel's faces end in Al and Ga. The insulator has just enough extra anions to take the electrons of the faces' cut bonds. The channel is an unstrained, ordered cell of eight atoms, and not a random alloy. The insulator was melted and quenched between the faces by the learned potential PET-MAD, with every mass set to 25 u, under restraints that keep the channel whole, its back bonds free of anions, the anions apart and the film unpolarised. Then r²SCAN relaxed it for up to about eight steps at one k-point, with the channel's inner planes held, and lined up the two sides by the potentials at their atoms. The insulator's edges are medians over 6 cells of the glass alone, which PET-MAD quenched and r²SCAN relaxed. They are from PBE0 with 1/ε∞ of exact exchange, in one snapshot of PET-MAD's zero-point and 300 K vibrations. The channel's edges are HSE06's at r²SCAN's lattice, with the valence edge raised as spin–orbit coupling raises r²SCAN's. The code is our DFT code, but for the channel's lattice and spin–orbit shift and the glass's ε∞, which are VASP's.", "check_against_measurements": {"summary": "This method failed its check, against internal photoemission from one group on 12 channels and photoemission from seven groups on silicon. Between channels, a change in the insulator's conduction edge over the channel's valence edge was 0.68 eV off (root mean square), where 0.5 was allowed and predicting no change gives 0.70. A change of insulator was 0.69 eV off for electrons, against 0.64, and 0.87 for holes, against 0.92. Without silica, both were about twice as far off as predicting no change. Against internal photoemission, the conduction edges of insulators other than silica lay 0.5 eV too low on silicon, on average, and 0.5 eV too high on germanium. Barriers for holes were 0.7 eV too high on average, and Al₂O₃'s and HfO₂'s on silicon 0.9 to 2.3 eV too high. Nine of the alloy channels weren't compared, SiGe among them. The channel's gap, which the barrier for electrons subtracts, is unchecked, as are the density, the permittivity and the bonds.", "properties": {}}, "caveats": ["The potential feels no long-range field, and it sets where the ions near the interface end up, and so the interface's dipole. Melting eight pairs again in r²SCAN moved their mean barriers by up to 0.7 eV, and the standard errors leave that out.", "A stack has a gap if r²SCAN gives it over 0.3 eV at its one k-point. The others are averaged in, and the mean is unsound if they are the majority.", "By our own rule, a cell is partly crystallised if its cations' strongest Bragg peak is over half a perfect crystal's. Glassy ones have 0.15 to 0.4 of it, and some lie between.", "The hybrid's gaps of these glasses can miss those of real films by about 2 eV either way. Silica's is 9.9 eV against a measured 8.9 (Afanas'ev and Stesmans, 2000)."], "this_stack": {"electron_barrier_ev": 1.11, "hole_barrier_ev": 4.836, "r2scan_gap_at_one_k_point_ev": 2.107}, "mean_of_all_stacks": {"electron_barrier_ev": 1.812, "hole_barrier_ev": 4.135, "percent_with_a_gap": 100.0}, "partly_crystallised": false, "strongest_bragg_peak_of_the_cations": 0.159, "mean_atom_of_the_channel_faces": {"bonds_to_insulator_anions": 2.188, "bonds_to_insulator_cations": 0.375, "bonds_along_the_face": 0.0, "share_with_under_four_bonds": 0.0}, "largest_force_left_ev_angstrom": 0.118, "quench_ps": 13.8, "structure_from_learned_potential": {"lattice_angstrom": [[11.347, 0.0, 0.0], [0.0, 11.347, 0.0], [0.0, 0.0, 32.442]], "sites_fractional": [["Al", 0.0179, 0.0246, 0.456], ["Ga", 0.2471, 0.2083, 0.4392], ["Al", 0.0457, 0.5334, 0.4359], ["Ga", 0.2431, 0.7651, 0.426], ["Al", 0.5399, 0.0587, 0.4393], ["Ga", 0.7544, 0.264, 0.4199], ["Al", 0.5136, 0.5287, 0.4465], ["Ga", 0.7335, 0.7295, 0.4357], ["As", 0.1412, 0.3739, 0.3973], ["As", 0.3868, 0.1251, 0.391], ["As", 0.1163, 0.8992, 0.3911], ["As", 0.3865, 0.6331, 0.3953], ["As", 0.6153, 0.3983, 0.3923], ["As", 0.8922, 0.121, 0.3934], ["As", 0.6263, 0.8854, 0.3984], ["As", 0.8818, 0.6233, 0.3948], ["Al", 0.0084, 0.255, 0.3513], ["Ga", 0.2539, 0.0019, 0.3486], ["Al", 0.0039, 0.757, 0.3505], ["Ga", 0.2564, 0.5019, 0.3514], ["Al", 0.503, 0.258, 0.3491], ["Ga", 0.7575, 0.0025, 0.3512], ["Al", 0.5066, 0.7592, 0.351], ["Ga", 0.7543, 0.506, 0.349], ["As", 0.1246, 0.125, 0.3061], ["As", 0.3754, 0.375, 0.3061], ["As", 0.1246, 0.625, 0.3061], ["As", 0.3754, 0.875, 0.3061], ["As", 0.6246, 0.125, 0.3061], ["As", 0.8754, 0.375, 0.3061], ["As", 0.6246, 0.625, 0.3061], ["As", 0.8754, 0.875, 0.3061], ["Al", 0.0, 0.0, 0.2623], ["Ga", 0.25, 0.25, 0.2623], ["Al", 0.0, 0.5, 0.2623], ["Ga", 0.25, 0.75, 0.2623], ["Al", 0.5, 0.0, 0.2623], ["Ga", 0.75, 0.25, 0.2623], ["Al", 0.5, 0.5, 0.2623], ["Ga", 0.75, 0.75, 0.2623], ["As", 0.1246, 0.375, 0.2186], ["As", 0.3754, 0.125, 0.2186], ["As", 0.1246, 0.875, 0.2186], ["As", 0.3754, 0.625, 0.2186], ["As", 0.6246, 0.375, 0.2186], ["As", 0.8754, 0.125, 0.2186], ["As", 0.6246, 0.875, 0.2186], ["As", 0.8754, 0.625, 0.2186], ["Al", 0.0, 0.25, 0.1749], ["Ga", 0.25, 0.0, 0.1749], ["Al", 0.0, 0.75, 0.1749], ["Ga", 0.25, 0.5, 0.1749], ["Al", 0.5, 0.25, 0.1749], ["Ga", 0.75, 0.0, 0.1749], ["Al", 0.5, 0.75, 0.1749], ["Ga", 0.75, 0.5, 0.1749], ["As", 0.1246, 0.125, 0.1312], ["As", 0.3754, 0.375, 0.1312], ["As", 0.1246, 0.625, 0.1312], ["As", 0.3754, 0.875, 0.1312], ["As", 0.6246, 0.125, 0.1312], ["As", 0.8754, 0.375, 0.1312], ["As", 0.6246, 0.625, 0.1312], ["As", 0.8754, 0.875, 0.1312], ["Al", 0.0067, 0.9902, 0.0884], ["Ga", 0.2544, 0.2441, 0.0862], ["Al", 0.9986, 0.4996, 0.087], ["Ga", 0.2484, 0.7533, 0.0847], ["Al", 0.4966, 0.9973, 0.0864], ["Ga", 0.7476, 0.2563, 0.088], ["Al", 0.5037, 0.4996, 0.0857], ["Ga", 0.7547, 0.7472, 0.0853], ["As", 0.115, 0.3638, 0.0423], ["As", 0.3816, 0.1242, 0.0395], ["As", 0.1163, 0.8689, 0.04], ["As", 0.3813, 0.6309, 0.0411], ["As", 0.6283, 0.3738, 0.0424], ["As", 0.8751, 0.119, 0.0502], ["As", 0.6107, 0.862, 0.0427], ["As", 0.8845, 0.624, 0.0423], ["Al", 0.0022, 0.2129, 0.0003], ["Ga", 0.2292, 0.0164, 0.001], ["Al", 0.9966, 0.7346, 0.9866], ["Ga", 0.2802, 0.4658, 0.0116], ["Al", 0.5178, 0.2446, 0.993], ["Ga", 0.7205, 0.017, 0.0121], ["Al", 0.5251, 0.7196, 0.9874], ["Ga", 0.7387, 0.5176, 0.9996], ["O", 0.8116, 0.3237, 0.8673], ["O", 0.1037, 0.2172, 0.7618], ["O", 0.6801, 0.1952, 0.9015], ["Al", 0.6736, 0.16, 0.5805], ["O", 0.5237, 0.7434, 0.6215], ["O", 0.4678, 0.2392, 0.9349], ["Al", 0.1211, 0.2118, 0.819], ["O", 0.4641, 0.2016, 0.8457], ["Al", 0.576, 0.9697, 0.5245], ["O", 0.2413, 0.4497, 0.9484], ["O", 0.2021, 0.425, 0.5166], ["O", 0.4748, 0.8487, 0.5191], ["O", 0.2447, 0.0764, 0.8185], ["B", 0.7222, 0.8467, 0.7835], ["Al", 0.6966, 0.1957, 0.7824], ["Al", 0.0597, 0.9086, 0.7095], ["O", 0.6021, 0.8324, 0.7763], ["O", 0.5183, 0.7557, 0.7131], ["Al", 0.8772, 0.3952, 0.508], ["O", 0.2523, 0.5721, 0.6007], ["O", 0.0669, 0.9687, 0.9154], ["Al", 0.5243, 0.1522, 0.8918], ["Al", 0.8986, 0.0771, 0.5574], ["O", 0.2808, 0.9453, 0.9531], ["Al", 0.4792, 0.8834, 0.7471], ["Al", 0.7618, 0.147, 0.9445], ["O", 0.2359, 0.2433, 0.6854], ["O", 0.9309, 0.5211, 0.8889], ["Al", 0.3243, 0.8889, 0.5245], ["O", 0.4631, 0.7857, 0.9463], ["O", 0.8992, 0.5884, 0.664], ["Al", 0.1966, 0.0737, 0.5899], ["O", 0.5018, 0.0091, 0.9028], ["O", 0.9828, 0.1821, 0.6894], ["O", 0.7895, 0.7656, 0.6173], ["Al", 0.1796, 0.863, 0.9209], ["O", 0.7839, 0.7553, 0.4922], ["O", 0.9111, 0.0667, 0.4965], ["O", 0.1688, 0.5581, 0.8882], ["O", 0.3621, 0.5991, 0.6629], ["Al", 0.3485, 0.3775, 0.512], ["O", 0.2979, 0.0387, 0.547], ["O", 0.2001, 0.2344, 0.6059], ["Al", 0.2748, 0.9227, 0.8289], ["O", 0.1729, 0.8057, 0.8151], ["O", 0.3832, 0.2074, 0.7543], ["Al", 0.6278, 0.6867, 0.7467], ["O", 0.5308, 0.2472, 0.6968], ["O", 0.5514, 0.1075, 0.5526], ["O", 0.3118, 0.6377, 0.7532], ["O", 0.1304, 0.7958, 0.7316], ["O", 0.9774, 0.396, 0.7205], ["B", 0.353, 0.5499, 0.6204], ["O", 0.1016, 0.6964, 0.5363], ["O", 0.9132, 0.1948, 0.9531], ["Al", 0.4109, 0.5257, 0.7733], ["Al", 0.4092, 0.9071, 0.9219], ["O", 0.6098, 0.0825, 0.763], ["O", 0.8246, 0.2907, 0.4727], ["O", 0.3131, 0.4013, 0.8866], ["B", 0.0549, 0.7801, 0.8319], ["O", 0.4461, 0.492, 0.605], ["O", 0.9905, 0.8738, 0.4769], ["O", 0.3694, 0.4732, 0.8206], ["Al", 0.6584, 0.666, 0.6097], ["B", 0.087, 0.4172, 0.514], ["O", 0.9965, 0.6828, 0.8171], ["O", 0.9801, 0.5951, 0.7419], ["O", 0.9809, 0.1168, 0.8171], ["Al", 0.7044, 0.6277, 0.5128], ["O", 0.7749, 0.739, 0.771], ["O", 0.7134, 0.9864, 0.4992], ["O", 0.3235, 0.7854, 0.5676], ["O", 0.787, 0.5054, 0.5229], ["O", 0.6438, 0.3355, 0.7728], ["O", 0.7387, 0.1241, 0.6833], ["O", 0.6296, 0.6193, 0.4634], ["Al", 0.4712, 0.3412, 0.6024], ["O", 0.6518, 0.1569, 0.9841], ["Al", 0.41, 0.1478, 0.5256], ["Al", 0.8948, 0.6365, 0.7825], ["O", 0.0617, 0.7759, 0.8779], ["O", 0.9005, 0.0662, 0.8838], ["Al", 0.3598, 0.1847, 0.8084], ["Al", 0.7625, 0.9037, 0.5915], ["O", 0.136, 0.5181, 0.6999], ["O", 0.9919, 0.8659, 0.661], ["O", 0.7786, 0.3603, 0.6772], ["O", 0.1207, 0.7414, 0.9494], ["O", 0.1348, 0.1162, 0.4601], ["O", 0.7127, 0.5609, 0.7267], ["Al", 0.437, 0.7407, 0.6655], ["B", 0.0319, 0.5123, 0.7199], ["O", 0.9541, 0.6131, 0.9494], ["O", 0.986, 0.8945, 0.8283], ["O", 0.1187, 0.1354, 0.9738], ["B", 0.9712, 0.1286, 0.8589], ["Al", 0.0538, 0.6448, 0.9078], ["O", 0.8824, 0.9148, 0.5561], ["O", 0.2534, 0.2999, 0.8247], ["B", 0.7409, 0.2299, 0.8651], ["Al", 0.4995, 0.7771, 0.5674], ["O", 0.816, 0.5104, 0.8039], ["Al", 0.057, 0.2781, 0.5875], ["Al", 0.2354, 0.7682, 0.7671], ["Al", 0.0332, 0.1161, 0.927], ["O", 0.1393, 0.943, 0.6118], ["O", 0.8873, 0.8416, 0.9805], ["O", 0.4392, 0.4722, 0.4868], ["Al", 0.9279, 0.7173, 0.6402], ["O", 0.1706, 0.0183, 0.7023], ["Al", 0.8607, 0.1088, 0.7131], ["Al", 0.5043, 0.1309, 0.7315], ["B", 0.2791, 0.2198, 0.6414], ["O", 0.9458, 0.988, 0.7372], ["O", 0.6127, 0.2664, 0.6153], ["O", 0.7216, 0.1619, 0.8327], ["O", 0.3772, 0.3001, 0.6437], ["O", 0.0122, 0.3543, 0.5407], ["Al", 0.2782, 0.5562, 0.7066], ["O", 0.6165, 0.6639, 0.5563], ["O", 0.4011, 0.3652, 0.9908], ["O", 0.437, 0.0005, 0.7123], ["Al", 0.6657, 0.2517, 0.6685], ["B", 0.3136, 0.3929, 0.8421], ["Al", 0.1273, 0.165, 0.7118], ["Al", 0.1933, 0.6967, 0.5778], ["O", 0.0109, 0.4639, 0.4836], ["Al", 0.0986, 0.7652, 0.4904], ["O", 0.839, 0.8437, 0.9089], ["Al", 0.9541, 0.9061, 0.8828], ["O", 0.9785, 0.3468, 0.6242], ["O", 0.4706, 0.0436, 0.4869], ["O", 0.6216, 0.8906, 0.5715], ["O", 0.7782, 0.0566, 0.601], ["O", 0.0036, 0.3527, 0.8141], ["O", 0.2962, 0.8789, 0.8809], ["Al", 0.3806, 0.3028, 0.7034], ["B", 0.8873, 0.5242, 0.9305], ["O", 0.3075, 0.0921, 0.6367], ["Al", 0.9319, 0.3255, 0.6722], ["O", 0.8442, 0.2021, 0.7576], ["B", 0.8313, 0.8866, 0.9477], ["B", 0.0757, 0.8585, 0.6277], ["O", 0.664, 0.549, 0.6408], ["O", 0.3725, 0.4421, 0.7273], ["Al", 0.8961, 0.4307, 0.845], ["Al", 0.3654, 0.3508, 0.9389], ["O", 0.4142, 0.2941, 0.5544], ["Al", 0.9203, 0.9878, 0.7922], ["O", 0.3246, 0.8399, 0.6669], ["O", 0.8084, 0.4591, 0.9501], ["O", 0.557, 0.576, 0.7785], ["O", 0.7763, 0.9431, 0.7952], ["B", 0.2321, 0.4812, 0.9078], ["Al", 0.6853, 0.4766, 0.7736], ["Al", 0.3109, 0.9857, 0.6772], ["O", 0.0649, 0.1905, 0.8761], ["O", 0.7698, 0.9924, 0.9553], ["O", 0.3555, 0.8707, 0.7812], ["O", 0.7855, 0.1954, 0.5435], ["O", 0.3372, 0.24, 0.4864], ["Al", 0.7667, 0.5196, 0.677], ["O", 0.6262, 0.6133, 0.98], ["O", 0.2394, 0.837, 0.4825], ["Al", 0.968, 0.2998, 0.7647], ["O", 0.0384, 0.1265, 0.5732], ["Al", 0.7699, 0.1435, 0.4905], ["Al", 0.8491, 0.8965, 0.5029], ["O", 0.1211, 0.6622, 0.4492], ["O", 0.6568, 0.1565, 0.4505], ["O", 0.0718, 0.7423, 0.6145]]}, "structure_after_r2scan": {"lattice_angstrom": [[11.347, 0.0, 0.0], [0.0, 11.347, 0.0], [0.0, 0.0, 32.442]], "sites_fractional": [["Al", 0.0085, 0.0185, 0.455], ["Ga", 0.2366, 0.202, 0.439], ["Al", 0.0392, 0.5278, 0.4349], ["Ga", 0.2377, 0.7592, 0.4262], ["Al", 0.5322, 0.053, 0.4391], ["Ga", 0.7474, 0.2595, 0.4208], ["Al", 0.5075, 0.5201, 0.4461], ["Ga", 0.7265, 0.7237, 0.4361], ["As", 0.1379, 0.3701, 0.3972], ["As", 0.3807, 0.1222, 0.3913], ["As", 0.113, 0.8954, 0.3915], ["As", 0.3821, 0.6298, 0.3961], ["As", 0.6116, 0.3936, 0.3924], ["As", 0.8867, 0.1193, 0.394], ["As", 0.6229, 0.8814, 0.399], ["As", 0.8762, 0.6208, 0.3951], ["Al", 0.0054, 0.2525, 0.3511], ["Ga", 0.2508, 0.9991, 0.3484], ["Al", 0.0007, 0.7539, 0.3504], ["Ga", 0.254, 0.4996, 0.3511], ["Al", 0.4991, 0.2539, 0.3492], ["Ga", 0.7539, 0.9997, 0.351], ["Al", 0.5033, 0.756, 0.351], ["Ga", 0.7509, 0.5024, 0.3489], ["As", 0.1246, 0.125, 0.3061], ["As", 0.3754, 0.375, 0.3061], ["As", 0.1246, 0.625, 0.3061], ["As", 0.3754, 0.875, 0.3061], ["As", 0.6246, 0.125, 0.3061], ["As", 0.8754, 0.375, 0.3061], ["As", 0.6246, 0.625, 0.3061], ["As", 0.8754, 0.875, 0.3061], ["Al", 0.0, 0.0, 0.2623], ["Ga", 0.25, 0.25, 0.2623], ["Al", 0.0, 0.5, 0.2623], ["Ga", 0.25, 0.75, 0.2623], ["Al", 0.5, 0.0, 0.2623], ["Ga", 0.75, 0.25, 0.2623], ["Al", 0.5, 0.5, 0.2623], ["Ga", 0.75, 0.75, 0.2623], ["As", 0.1246, 0.375, 0.2186], ["As", 0.3754, 0.125, 0.2186], ["As", 0.1246, 0.875, 0.2186], ["As", 0.3754, 0.625, 0.2186], ["As", 0.6246, 0.375, 0.2186], ["As", 0.8754, 0.125, 0.2186], ["As", 0.6246, 0.875, 0.2186], ["As", 0.8754, 0.625, 0.2186], ["Al", 0.0, 0.25, 0.1749], ["Ga", 0.25, 0.0, 0.1749], ["Al", 0.0, 0.75, 0.1749], ["Ga", 0.25, 0.5, 0.1749], ["Al", 0.5, 0.25, 0.1749], ["Ga", 0.75, 0.0, 0.1749], ["Al", 0.5, 0.75, 0.1749], ["Ga", 0.75, 0.5, 0.1749], ["As", 0.1246, 0.125, 0.1312], ["As", 0.3754, 0.375, 0.1312], ["As", 0.1246, 0.625, 0.1312], ["As", 0.3754, 0.875, 0.1312], ["As", 0.6246, 0.125, 0.1312], ["As", 0.8754, 0.375, 0.1312], ["As", 0.6246, 0.625, 0.1312], ["As", 0.8754, 0.875, 0.1312], ["Al", 0.0051, 0.9914, 0.0883], ["Ga", 0.2527, 0.2449, 0.0867], ["Al", 0.9991, 0.4988, 0.0873], ["Ga", 0.2477, 0.7538, 0.0856], ["Al", 0.4956, 0.9981, 0.0867], ["Ga", 0.7469, 0.2564, 0.0888], ["Al", 0.5025, 0.5001, 0.0861], ["Ga", 0.754, 0.7481, 0.0863], ["As", 0.1131, 0.3625, 0.0417], ["As", 0.3786, 0.1249, 0.0398], ["As", 0.1152, 0.8679, 0.0401], ["As", 0.38, 0.632, 0.0414], ["As", 0.6265, 0.3729, 0.0429], ["As", 0.8732, 0.1207, 0.0501], ["As", 0.6091, 0.861, 0.0434], ["As", 0.8826, 0.6239, 0.0432], ["Al", 0.9987, 0.2126, 0.9999], ["Ga", 0.2268, 0.0171, 0.0016], ["Al", 0.9939, 0.7338, 0.9884], ["Ga", 0.2802, 0.4658, 0.0128], ["Al", 0.5133, 0.2445, 0.994], ["Ga", 0.718, 0.0174, 0.0139], ["Al", 0.5242, 0.7198, 0.989], ["Ga", 0.7362, 0.5171, 0.0014], ["O", 0.7947, 0.3291, 0.8684], ["O", 0.087, 0.2194, 0.7624], ["O", 0.6718, 0.1912, 0.902], ["Al", 0.6608, 0.1477, 0.5808], ["O", 0.5078, 0.7337, 0.6209], ["O", 0.4592, 0.2332, 0.9356], ["Al", 0.0947, 0.2293, 0.8197], ["O", 0.4532, 0.2027, 0.8464], ["Al", 0.5646, 0.9609, 0.5243], ["O", 0.2344, 0.4439, 0.9483], ["O", 0.1952, 0.419, 0.5165], ["O", 0.4615, 0.841, 0.5193], ["O", 0.2531, 0.0517, 0.8186], ["B", 0.708, 0.8417, 0.7813], ["Al", 0.6845, 0.1953, 0.784], ["Al", 0.0432, 0.9014, 0.7107], ["O", 0.5891, 0.8293, 0.7723], ["O", 0.5017, 0.7408, 0.7113], ["Al", 0.8709, 0.3913, 0.5076], ["O", 0.2344, 0.5611, 0.5997], ["O", 0.0643, 0.9654, 0.9149], ["Al", 0.5144, 0.1495, 0.8922], ["Al", 0.8866, 0.0674, 0.5571], ["O", 0.2786, 0.9455, 0.9534], ["Al", 0.4585, 0.8654, 0.745], ["Al", 0.7544, 0.1446, 0.9455], ["O", 0.2225, 0.234, 0.6864], ["O", 0.9219, 0.5212, 0.89], ["Al", 0.3112, 0.8798, 0.5251], ["O", 0.4613, 0.7837, 0.9476], ["O", 0.8844, 0.5779, 0.6647], ["Al", 0.1837, 0.0632, 0.5904], ["O", 0.4939, 0.0051, 0.9013], ["O", 0.9685, 0.1763, 0.6906], ["O", 0.7761, 0.7555, 0.6177], ["Al", 0.1775, 0.8612, 0.9229], ["O", 0.7744, 0.7482, 0.4931], ["O", 0.9014, 0.0581, 0.497], ["O", 0.1606, 0.5514, 0.8886], ["O", 0.3438, 0.5883, 0.6617], ["Al", 0.3408, 0.3683, 0.5113], ["O", 0.2855, 0.0287, 0.5479], ["O", 0.1877, 0.2234, 0.6068], ["Al", 0.2715, 0.9025, 0.83], ["O", 0.1621, 0.7911, 0.8168], ["O", 0.3713, 0.1982, 0.7552], ["Al", 0.6131, 0.6786, 0.7448], ["O", 0.5186, 0.2357, 0.6977], ["O", 0.5373, 0.0954, 0.5541], ["O", 0.2911, 0.6222, 0.7531], ["O", 0.1105, 0.789, 0.7341], ["O", 0.9589, 0.3926, 0.7189], ["B", 0.335, 0.5378, 0.6193], ["O", 0.0859, 0.6912, 0.5357], ["O", 0.9069, 0.1919, 0.9531], ["Al", 0.3963, 0.5153, 0.7726], ["Al", 0.4056, 0.9023, 0.9224], ["O", 0.6022, 0.0815, 0.7645], ["O", 0.816, 0.2842, 0.4742], ["O", 0.3034, 0.3919, 0.8866], ["B", 0.0422, 0.7733, 0.8329], ["O", 0.4286, 0.4795, 0.6049], ["O", 0.9794, 0.8672, 0.4759], ["O", 0.3585, 0.459, 0.8198], ["Al", 0.6436, 0.6568, 0.6096], ["B", 0.0803, 0.4103, 0.5132], ["O", 0.9788, 0.68, 0.8171], ["O", 0.9652, 0.5886, 0.7422], ["O", 0.968, 0.114, 0.8174], ["Al", 0.6953, 0.6201, 0.5128], ["O", 0.7598, 0.7336, 0.7684], ["O", 0.7033, 0.9785, 0.5001], ["O", 0.31, 0.7748, 0.568], ["O", 0.7808, 0.5001, 0.5241], ["O", 0.6285, 0.3338, 0.7759], ["O", 0.725, 0.1125, 0.6837], ["O", 0.6231, 0.6116, 0.4633], ["Al", 0.4576, 0.3291, 0.6024], ["O", 0.6464, 0.1565, 0.9851], ["Al", 0.3984, 0.1381, 0.5254], ["Al", 0.8796, 0.6343, 0.782], ["O", 0.0484, 0.7683, 0.8783], ["O", 0.8946, 0.0603, 0.885], ["Al", 0.3483, 0.1707, 0.8098], ["Al", 0.7512, 0.8934, 0.5909], ["O", 0.1182, 0.5131, 0.6982], ["O", 0.9785, 0.8539, 0.6622], ["O", 0.7636, 0.3497, 0.6762], ["O", 0.1168, 0.7394, 0.95], ["O", 0.1247, 0.1109, 0.4611], ["O", 0.6984, 0.551, 0.7268], ["Al", 0.4189, 0.7286, 0.6641], ["B", 0.014, 0.5088, 0.7182], ["O", 0.9509, 0.6097, 0.9511], ["O", 0.9787, 0.8913, 0.8291], ["O", 0.1136, 0.1343, 0.9731], ["B", 0.9611, 0.1234, 0.8593], ["Al", 0.0493, 0.6411, 0.9096], ["O", 0.872, 0.9057, 0.5564], ["O", 0.2398, 0.2874, 0.8258], ["B", 0.7313, 0.2303, 0.8661], ["Al", 0.4877, 0.7675, 0.5666], ["O", 0.7993, 0.5117, 0.8049], ["Al", 0.0467, 0.2688, 0.5868], ["Al", 0.2173, 0.753, 0.7679], ["Al", 0.0261, 0.1121, 0.9272], ["O", 0.1251, 0.9341, 0.6134], ["O", 0.8848, 0.841, 0.9814], ["O", 0.4348, 0.4615, 0.4867], ["Al", 0.9142, 0.7062, 0.6402], ["O", 0.1549, 0.0111, 0.7043], ["Al", 0.8456, 0.1029, 0.7142], ["Al", 0.493, 0.1205, 0.7332], ["B", 0.2663, 0.2087, 0.6422], ["O", 0.9303, 0.9829, 0.7383], ["O", 0.5989, 0.2546, 0.6157], ["O", 0.7201, 0.1608, 0.8334], ["O", 0.3655, 0.2872, 0.6442], ["O", 0.0054, 0.3474, 0.5402], ["Al", 0.262, 0.5438, 0.7057], ["O", 0.6039, 0.6528, 0.5563], ["O", 0.4008, 0.3679, 0.9905], ["O", 0.423, 0.9907, 0.714], ["Al", 0.6515, 0.2391, 0.6685], ["B", 0.305, 0.3797, 0.8426], ["Al", 0.1127, 0.1591, 0.7132], ["Al", 0.1784, 0.6871, 0.5767], ["O", 0.0041, 0.4574, 0.483], ["Al", 0.0873, 0.759, 0.4894], ["O", 0.8319, 0.8412, 0.9103], ["Al", 0.9487, 0.9001, 0.8842], ["O", 0.9671, 0.3365, 0.6235], ["O", 0.4629, 0.0368, 0.4869], ["O", 0.6102, 0.8794, 0.5713], ["O", 0.7654, 0.0453, 0.6019], ["O", 0.985, 0.3543, 0.8136], ["O", 0.2916, 0.8629, 0.8825], ["Al", 0.3686, 0.2906, 0.7041], ["B", 0.8816, 0.5231, 0.9321], ["O", 0.2934, 0.0805, 0.6383], ["Al", 0.9176, 0.3173, 0.6711], ["O", 0.8292, 0.2013, 0.7573], ["B", 0.8257, 0.8849, 0.949], ["B", 0.0615, 0.8482, 0.6284], ["O", 0.647, 0.5425, 0.642], ["O", 0.3585, 0.4319, 0.7264], ["Al", 0.8799, 0.4352, 0.8462], ["Al", 0.3579, 0.345, 0.9397], ["O", 0.4033, 0.2838, 0.5542], ["Al", 0.9076, 0.982, 0.7937], ["O", 0.3087, 0.8295, 0.6703], ["O", 0.8035, 0.4571, 0.9514], ["O", 0.5408, 0.5724, 0.778], ["O", 0.7644, 0.9331, 0.7961], ["B", 0.2239, 0.4735, 0.9078], ["Al", 0.6694, 0.4743, 0.775], ["Al", 0.2951, 0.9764, 0.6791], ["O", 0.0523, 0.1915, 0.8757], ["O", 0.7636, 0.9903, 0.9565], ["O", 0.3438, 0.8458, 0.781], ["O", 0.7731, 0.1836, 0.5444], ["O", 0.3263, 0.2304, 0.4867], ["Al", 0.7511, 0.5089, 0.6771], ["O", 0.6274, 0.6157, 0.9811], ["O", 0.2279, 0.8309, 0.4831], ["Al", 0.9497, 0.3003, 0.7634], ["O", 0.0266, 0.1169, 0.5736], ["Al", 0.761, 0.1361, 0.4907], ["Al", 0.8398, 0.8897, 0.5027], ["O", 0.115, 0.6558, 0.4489], ["O", 0.6498, 0.1501, 0.4509], ["O", 0.0573, 0.7326, 0.6145]]}, "definitions": "The barrier for holes is the channel's valence edge less the insulator's, and that for electrons is the insulator's conduction edge less the channel's. By our own rule, the glass's valence edge passes over one filled level for every 20 anions, which in oxides usually puts it 0.2 to 0.7 eV under the highest, and with nitrogen can put it further. Its conduction edge passes over up to as many empty levels that are spread over fewer than ten atoms.", "run_times": ["r²SCAN and HSE06 on the channel's crystal in our DFT code (8 atoms): 41 s on 16 vCPUs (AMD EPYC).", "melt, quench and vibrations of the glass with PET-MAD, 6 runs (125 atoms): 2,218 to 2,417 s each on 4 vCPUs (AMD EPYC).", "r²SCAN relaxation of the glass in our DFT code, 6 runs (125 atoms): 104 to 280 s each on 16 vCPUs (AMD EPYC).", "levels of the glass in our DFT code, once with HSE06 and twice with dielectric-dependent PBE0, 6 runs (125 atoms): 142 to 406 s each on 16 vCPUs (AMD EPYC, Intel Xeon).", "melt and quench of the insulator on the channel with PET-MAD, 10 runs (260 atoms): 678 to 2,804 s each on 16 vCPUs (AMD EPYC, Intel Xeon).", "r²SCAN relaxation of the stack in our DFT code, 10 runs (260 atoms): 197 to 382 s each on 16 vCPUs (AMD EPYC, Intel Xeon)."]}